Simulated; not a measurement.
{"step": "Al(C2H5)(CH3)* → Al(CH3)* + C2H5*", "face": "γ-TiAl(110)", "about": "Part of a network of reactions for the thermal atomic layer deposition of TiAl on itself. The slab was cut from the crystal at rev-vdW-DF2's lattice (a = 2.808, c = 4.064 Å), and is 8.4 Å thick, with its lowest 57% of atoms held and Al outermost. Its indices are those of the usual four-atom cell, whose a is √2 times that one. In rev-vdW-DF2 it had the lowest surface energy, by only 1 to 3%, of 8 endings of 5 low-index faces that aren't polar, each in its smallest cell, at chemical potentials midway between those of the film's equilibria with its two neighbouring solids. In rev-vdW-DF2's tests of this slab with Cl, CO and an adatom, a finer k-mesh than the energies' moved an energy of adsorption by up to 0.02 eV (1.3%), a wider cell (where the site was the same) by 0.02 eV (1.4%), and more held layers by 0.09 eV (6.0%), where the percentages are of those energies' mean size. The film is taken to be this form of the crystal, though it may grow in another, or be amorphous. The clean slab has no moment in rev-vdW-DF2, but r²SCAN+rVV10 has a magnetic state that is 5 meV an atom lower, which isn't used.", "method": "Plane-wave PAW DFT in our DFT code. rev-vdW-DF2 made the structures and vibrations, from starts that learned potentials proposed, and r²SCAN+rVV10, optB88-vdW and RPBE are single points on those structures. optB88-vdW is close kin to rev-vdW-DF2, so their agreement shows little, and RPBE has no dispersion, so it binds large fragments too weakly. A star marks what is adsorbed. Each fragment is alone in its cell on a clean face, where a film that grows is crowded and rough. Energies are electronic, with no zero-point energy unless they say so. The slab is Al48Ti36, with its lowest 48 atoms held, in a cell of 1.37 nm² by 25 Å, with a dipole correction. Its k-mesh is 2×2 shifted for structures and 3×3 for energies, which are extrapolated from a Gaussian smearing of 0.2 eV. Each energy had a search for lower electronic states. rev-vdW-DF2's also tested for a magnet, and the other methods have spin only where it found one. Wavenumbers are with the slab held still, so by the reduced mass the stretch of a bond to one of its atoms is too low, by up to about half where that atom is much the lighter. Reactants and products are each at their lowest found, and apart, from runs that aren't among those timed here. Atoms count as bonded within 1.22 times the sum of their covalent radii plus 0.1 Å, and hollows of different stacking aren't told apart.", "search": "The learned potential PET-MAD began 18 scans and 40 guesses with the bonds half made, and refined the lowest, which it also tried at 24 other places. Another learned potential climbed from 32 copies of the lowest tops. DFT tried 4 of the lowest paths, and a lower one may exist. Moves between sites and conformers are taken to be faster than the step. One calculator jumped between all these structures, which is the likely cause of any warning on its trajectory's energy.", "known_errors": ["Against 15 barriers of small molecules on Ru, Rh, Ir and NiAl, derived from measurements (three are those of functionals that match molecular beams, one of them RPBE), the mean absolute error was 0.41 eV (46% of the mean size) in rev-vdW-DF2, 0.50 (55%) in r²SCAN+rVV10, 0.35 (39%) in optB88-vdW and 0.16 (18%) in RPBE. On average rev-vdW-DF2 put the 7 from the gas 0.56 eV (77%) too low, the 5 splittings on the surface 0.29 eV (31%) too low and the 3 recombinations 0.28 eV (22%) too high. In rev-vdW-DF2, 29 differences between them of over 0.2 eV (0.87 on average) were 58% off, and 86% had the right sign. So rev-vdW-DF2 missed our pass mark (0.2 eV and 25%, with differences under 50% off and 85% right in sign). RPBE met it. Trends between faces are barely tested. No measured case had a halogen, a precursor or a large ligand, or was on Mo or a silicide.", "In all 26 whole reactions that were checked against tabulated enthalpies (of metal halides, carbonyls and RuO₄), all four methods put the way from the gaseous precursor to the film too far uphill, by a mean 1.6 to 1.9 eV a molecule (47% to 57% of the mean size). Their spread doesn't show this error, and how it's shared among the steps is unknown.", "A random 162 steps were searched again on PET-MAD alone, about three times as hard and from another seed. In rev-vdW-DF2 its top was over 0.1 eV lower (about 14% of a typical barrier) in 24, and that much higher in 11. Only 10 of the lower ones were converged saddles that lead to the products, and those were at most 0.5 eV lower.", "As a test of the program alone, VASP made r²SCAN+rVV10 single points on the same structures for 1099 steps of smaller fragments without spin. Its barriers differed from our DFT code's by a mean 0.004 eV (0.6% of their mean size), and by at most 0.03."], "outcome": "On the lowest proposed path DFT found no saddle, and its start relaxed straight to the products. The top is no stationary point: DFT relaxed it with its reacting coordinates held where PET-MAD's path was highest, and with springs on any other bond within the adsorbate that was about to part.", "rates": {"about": "By transition-state theory, at kT/h over the highest in free energy of the top and the two sides, with no tunnelling, diffusion or count of equivalent paths. Where two fragments meet, a constant is per site, and is to be multiplied by both coverages. The adsorbate's atoms vibrate harmonically on a rigid slab, with imaginary modes and those under 50 cm⁻¹ raised to that, which understates the entropy of what is loosely bound.", "°C": [200, 300, 400], "backward": {"rev-vdW-DF2_zero_point_change_to_the_top_eV": 0.0, "rev-vdW-DF2_prefactor_over_the_top_at_300_°C_per_s": "3.0e+11", "log10_rate_constant_per_s": {"rev-vdW-DF2": [10.8, 10.9, 11.0], "r²SCAN+rVV10": [11.2, 11.2, 11.3], "optB88-vdW": [10.5, 10.7, 10.8], "RPBE": [9.1, 9.5, 9.8], "range": [2.1, 1.7, 1.5], "range_without_RPBE": [0.7, 0.5, 0.5]}}}, "in_rev-vdW-DF2": {"apart": {"Al(CH3)*": "Al to 4 Al and 1 Ti", "C2H5*": "C to 1 Al"}, "along_the_path": {"top": {"eV_against_the_top_on_the_structures_mesh": 0.0, "parting_Al1–C2_Å": 2.57, "bonded": "Al to 4 Al and 1 Ti; C to 1 Al"}, "after": {"eV_against_the_top_on_the_structures_mesh": -0.1, "parting_Al1–C2_Å": 3.31, "bonded": "Al to 4 Al and 1 Ti; C to 1 Al"}}, "at_the_top": {"bonds_to_the_slab_Å": {"Al1–Ti(s)": [2.61], "Al1–Al(s)": [2.65, 2.86, 2.88, 3.04], "C2–Al(s)": [2.09]}, "own_bonds_Å": {"C2–C5": 1.53, "Al1–C9": 1.98}, "bader_charge_e": -0.73, "bader_charges_e": {"Al1": 0.77, "C2": -0.73, "C5": 0.02, "C9": -0.71}, "work_function_eV": {"clean": 4.29, "with_it": 4.17}, "d_band_centre_of_the_bonded_atoms_when_clean_eV": 1.13, "largest_move_of_a_slab_atom_Å": 0.32, "wavenumbers_cm-1": "22i 55 69 82 106 153 156 199 213 222 261 389 525 608 637 665 868 924 978 1145 1175 1193 1360 1388 1395 1399 1431 1441 2887 2897 2911 2923 2949 2977 2988 3017", "structure_Å": "Al1 0.00 0.00 1.30; C2 -2.01 1.22 2.34; H3 -2.61 2.16 2.40; H4 -1.08 1.50 2.87; C5 -2.76 0.10 3.06; H6 -3.75 -0.06 2.61; H7 -2.89 0.31 4.13; H8 -2.23 -0.87 2.98; C9 0.71 -0.44 3.09; H10 1.22 -1.41 3.05; H11 1.46 0.31 3.40; H12 -0.06 -0.49 3.88; Ti(s) 0.09 -0.21 -1.30; Al(s) 2.22 -1.60 -0.04; Al(s) -1.97 -1.63 -0.03; Al(s) 2.24 1.19 -0.01; Al(s) -2.11 1.21 0.25"}}, "notes": ["Al(C2H5)(CH3)* has no energy, as it relaxed to Al(CH3)* + C2H5*."], "run_times": ["a search for a fragment's poses with the learned potential PET-MAD (96 atoms): 2,101 s on 16 vCPUs (Intel Xeon).", "a search for a step's saddles with the learned potential PET-MAD (96 atoms): 1,058 s on 16 vCPUs (AMD EPYC).", "rev-vdW-DF2 search for a saddle and its ends in our DFT code, with the learned potential PET-MAD choosing the steps, 2 runs (96 atoms): 421 to 447 s each on 16 vCPUs (AMD EPYC).", "rev-vdW-DF2 relaxation of a slab in our DFT code (84 atoms): 24 s on 16 vCPUs (AMD EPYC).", "rev-vdW-DF2 single point on a slab in our DFT code, with a search for lower electronic states, 3 runs (84 to 96 atoms): 22 to 310 s each on 16 vCPUs (AMD EPYC).", "r²SCAN+rVV10 single point on a slab in our DFT code, with a search for lower electronic states, 2 runs (84 to 96 atoms): 85 to 494 s each on 16 vCPUs (AMD EPYC, Intel Xeon).", "optB88-vdW single point on a slab in our DFT code, with a search for lower electronic states, 2 runs (84 to 96 atoms): 35 to 70 s each on 16 vCPUs (AMD EPYC, Intel Xeon).", "RPBE single point on a slab in our DFT code, with a search for lower electronic states, 2 runs (84 to 96 atoms): 26 to 80 s each on 16 vCPUs (AMD EPYC).", "searches for saddles and their ends with a learned potential, and not DFT (96 atoms): 35 s on one shared H100.", "rev-vdW-DF2 force constants of an adsorbate by finite differences in our DFT code, 2 runs (96 atoms): 495 to 584 s each on 16 vCPUs (AMD EPYC)."]}